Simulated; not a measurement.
{"formula": "C2H5N4Cl", "space_group": "P2_1", "property": "relaxed structure and formation energy", "method": {"name": "r²SCAN+rVV10", "program": "dft", "known_error": "On molecular and organic crystals with hydrogen in our tests, none with a Hubbard U, it put 14 formation energies 0.1 eV per atom below their measured enthalpies, and made volumes 5% too small, on average. Its competing phases and elements may have used any of our builds. Put on one zero, their energies agreed within 0.13 meV per atom in nine of ten, but about one magnetic run in fifty ended in another state."}, "notes": ["The hull is built from a list of measured and predicted phases of these elements, in the same method. Most of those were relaxed by a learned potential and then loosely by DFT, which in a few left the potential's cell as it was.", "The formation energy leaves out zero-point energy, which matters with so much hydrogen, and in our tests those of compounds rich in N–H bonds lay 0.06 to 0.19 eV per atom below their measured enthalpies.", "The cohesive energy is relative to free atoms, and not to free molecules.", "An organic compound can lie far above the hull and still keep, since its bonds change only over high barriers.", "A label such as C1 counts that element's sites, in the structure's order.", "The formation energy is relative to graphite, H₂ molecules, N₂ molecules and Cl₂ molecules.", "In a crystal of molecules, the gap in r²SCAN+rVV10 was typically 35 to 45% narrower than by G₀W₀ in our tests."], "structure": {"cell": {"a": 4.969, "b": 7.049, "c": 7.39, "beta": 90.3}, "sites": [["C", "2a", 0.0472, 0, 0.354], ["C", "2a", 0.0664, 0.8299, 0.2649], ["H", "2a", 0.1771, 0.0647, 0.4535], ["H", "2a", 0.2104, 0.7151, 0.2698], ["H", "2a", 0.2678, 0.7125, 0.6818], ["H", "2a", 0.3164, 0.2446, 0.072], ["H", "2a", 0.333, 0.0865, 0.9013], ["N", "2a", 0.1512, 0.3255, 0.8459], ["N", "2a", 0.1766, 0.5824, 0.7119], ["N", "2a", 0.2127, 0.1827, 0.9672], ["N", "2a", 0.3026, 0.478, 0.8325], ["Cl", "2a", 0.4611, 0.4221, 0.3209]], "relaxed_in": "r²SCAN+rVV10", "before_relaxation": {"source": "a measured one from the Crystallography Open Database", "space_group": "P2_1", "cell": {"a": 5.058, "b": 7.002, "c": 7.647, "beta": 91.72}, "sites": [["C", "2a", 0.0366, 0, 0.3527], ["C", "2a", 0.0612, 0.834, 0.2629], ["H", "2a", 0.1505, 0.048, 0.4397], ["H", "2a", 0.1955, 0.7439, 0.2753], ["H", "2a", 0.261, 0.683, 0.679], ["H", "2a", 0.28, 0.235, 0.053], ["H", "2a", 0.331, 0.101, 0.916], ["N", "2a", 0.1502, 0.3277, 0.8479], ["N", "2a", 0.1872, 0.58, 0.7109], ["N", "2a", 0.2049, 0.1852, 0.9706], ["N", "2a", 0.3067, 0.4772, 0.8332], ["Cl", "2a", 0.4722, 0.4303, 0.3186]]}}, "values": {"formation_energy_eV_per_atom": -0.07, "energy_above_hull_meV_per_atom": 339, "cohesive_energy_eV_per_atom": 4.04, "band_gap_eV": 4.14, "gap_is_direct": true, "least_direct_gap_eV": 4.14, "density_g_per_cm3": 1.55, "volume_Å3_per_atom": 10.79, "magnetic_order": "none", "dimensions_of_bonding": 0, "is_polar": true, "nearest_neighbours_Å": {"H–N": 1.03, "C–H": 1.08, "N–N": 1.31, "H–Cl": 2.0}, "neighbours": {"C1 and C2": "1 H at 1.08 Å, 1 N at 1.34 to 1.35 Å and 1 C at 1.37 Å (N–C–C 105°)", "H1 and H2": "1 C at 1.08 Å", "H3": "1 N at 1.05 Å, facing 1 Cl at 2.00 Å (N–H···Cl 160°)", "H4 and H5": "1 N at 1.03 Å, facing 1 Cl at 2.26 to 2.34 Å (N–H···Cl 162 to 167°)", "N1": "2 N at 1.32 and 1.38 Å and 1 C at 1.35 Å", "N2": "1 H at 1.05 Å, 1 N at 1.31 Å and 1 C at 1.34 Å (N–N–C 113°)", "N3": "2 H at 1.03 Å (110° apart) and 1 N at 1.38 Å", "N4": "2 N at 1.31 and 1.32 Å (104° apart)", "Cl": "1 H at 2.00 Å"}, "lowest_mixture_of_other_formulas": [{"formula": "NH4Cl", "space_group": "P-43m", "share_of_atoms": 0.5, "formation_energy_eV_per_atom": -0.706, "structure_is_from": "the Materials Project"}, {"formula": "C3H6N6", "space_group": "P2_1/c", "share_of_atoms": 0.208, "formation_energy_eV_per_atom": -0.23}, {"formula": "N2", "space_group": "P4_2/mnm", "share_of_atoms": 0.167, "formation_energy_eV_per_atom": -0.047, "structure_is_from": "the Materials Project"}, {"formula": "C", "share_of_atoms": 0.125}], "energy_above_that_mixture_meV_per_atom": 339}, "measured": ["Measured at an unlisted temperature: a = 5.058 Å, b = 7.002 Å, c = 7.647 Å and β = 91.72° (Laus et al., Crystal Growth & Design, 2006; COD 4504593). The relaxed volume is 4.4% smaller. In the measured cell, the relaxed fractional coordinates put every atom but H within 0.08 Å of its measured place, and every H within 0.25 Å. A measured place of H is often rough, above all where it was found with X-rays, which hardly see H and put it too near the atom that it is bonded to.", "Measured: volume 11.28 Å³/atom (293 K, diffraction)."], "notes_on_the_results": {"notes": ["DFT reaches this structure both by itself and after a learned potential has taken the relaxation's first steps. No distortion of lower symmetry was looked for, except any that an order of spins or orbitals brings, so the crystal may be unstable against one.", "The strongest bonds, judged by their lengths, form separate C₂H₅N₄ groups and single Cl atoms, and the shortest contact between those is H–Cl at 2.00 Å. Between atoms other than H it is N–Cl at 3.01 Å.", "Another structure of this formula, a measured one (COD 4504589) in space group P2_1/c, made of separate Cl and C₂H₅N₄ groups whose atoms are bonded differently, lies 57 meV per atom below the crystal. That structure has a formation energy of −0.127 eV per atom and 10.9 Å³ per atom, and is listed with 48 atoms in its primitive cell. On its own mesh of k-points, that structure's gap is 4.7 eV in r²SCAN+rVV10.", "No moments survive from a start with parallel spins.", "The band gap is direct, at the zone-boundary point k = (0.5, 0, −0.5). Here k is in the reciprocal axes of the conventional cell."]}, "run_times": {"relaxation_and_ground_state": ["The learned potential PET-MAD, first guess at the structure, which DFT may not use (24 atoms): 16 s on 4 vCPUs (AMD EPYC).", "r²SCAN+rVV10 single point, 2 runs (24 atoms, 40 k-points, spin-polarised): 5 to 10 s each on 16 vCPUs (AMD EPYC).", "r²SCAN+rVV10 relaxation, 4 runs (24 atoms): from 8 s (24 k-points, 8 steps) to 22 s (40 k-points, 13 steps) on 16 vCPUs (AMD EPYC), summing to 57 s.", "r²SCAN+rVV10 single point with band energies (24 atoms, 40 k-points, bands at 68 k-points): 10 s on 16 vCPUs (AMD EPYC).", "r²SCAN+rVV10 single point with band energies (24 atoms, 40 k-points, bands at 5 k-points): 9 s on 4 vCPUs (AMD EPYC).", "Together these used 24 vCPU-minutes."]}}